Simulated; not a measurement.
{"title": "On fluorinated rutile SnO₂(110), with 9.3 F per nm², one Sn atom takes 2 tfac in exchange for the surface's halide", "sort": "ligand exchange", "process": "A model of a step in thermal atomic layer etching. Materials and reagents are varied systematically, so this pair needn't be a known or workable etch.", "surface": "fluorinated rutile SnO₂(110), with 9.3 F per nm². The reacting atom is one of the top Sn atoms, chosen for its bonds to F. It starts with 5 O and 1 F as neighbours, of which 1 F is terminal.", "notation": "Each energy is that of its equation's right side less the left, so it's negative where energy is released. What isn't in square brackets is a gas. tfac is trifluoroacetylacetonate.", "series": [{"series": "On fluorides and fluorinated surfaces, a metal atom takes 2 tfac in exchange for the surface's halide", "what_changes": "the surface", "here": "fluorinated rutile SnO₂(110), with 9.3 F per nm²"}, {"series": "On fluorinated rutile SnO₂(110), with 9.3 F per nm², one Sn atom takes 2 of an anionic ligand in exchange for the surface's halide", "what_changes": "the ligand", "here": "tfac"}, {"series": "On fluorinated rutile SnO₂(110), with 9.3 F per nm², one Sn atom takes one tfac after another", "what_changes": "their number", "here": 2}], "method": {"slab": "The slab was cut from the bulk crystal, with 4 trilayers, of which the lowest 2 are held. Some of the top layer's O were each exchanged for two F, at places that were sought with the learned potential PET-MAD and ranked in r²SCAN+rVV10. Its back has the same ending, which is held too. For this record DFT relaxed all but the 78 held atoms of the slab's 156 (Sn₄₈O₈₄F₂₄), in a periodic cell of 11.71 by 11.71 Å at 70° (1.29 nm²) that is 35 Å high.", "dft": "Plane-wave PAW DFT in our DFT code, with a cutoff of 570 eV (around which the plane waves fade out), the Γ point alone, Gaussian smearing of 0.02 eV and a dipole correction. Each gas is one molecule in a box, at the same cutoff. Structures were converged on r²SCAN+rVV10's own forces, to 0.03 eV/Å unless a doubt says otherwise, by our optimiser, in which a learned potential only chooses the next point. Each energy is then a single point with a search for lower electronic states, magnetic ones included. The values in HSE06-D3(BJ), rev-vdW-DF2, RPBE and ωB97M-V are such single points on r²SCAN+rVV10's structures, and not those methods' own minima or saddles. RPBE has no dispersion term, so can put a state that dispersion binds, as it does a large adsorbed molecule, far too high.", "search": "Each changed surface was searched with the potential PET-MAD-S 1.6, learned from r²SCAN without spin, with D3(BJ) added, in 144 to 768 relaxations from random starts, short hot dynamics, ligands placed anew and hops of anions. Only forms in which every ligand is whole and bonded to the reacting atom, and no other metal atom has moved by over 1.6 Å, were counted. Those counts include a deeper search, from new starts and with more moves of anions, for the surface with 2 tfac on its Sn atom and 2 F fewer and the surface without its Sn atom and 4 F. For the surface with 2 tfac on its Sn atom and 2 F fewer, DFT also relaxed a form that was found from another start. The vacancy was also searched without the limit on moves, which gained 0.1 eV at most. More starts were then made from these states' forms and their relatives' (with other ligands, or more or fewer, on this slab or a like one), and most were first relaxed and ranked with a second learned potential. Such a start led DFT to the given form of [the surface with 2 tfac on its Sn atom and 2 F fewer]. This record's counts and times leave out that ranking, and the starts that weren't kept. Molecules' shapes and spins were searched with the learned potential OrbMol-v2. DFT relaxed the lowest one or few of each, and its own lowest is given. A lower form may exist."}, "known_errors": ["This sort missed our check against the temperatures at which chlorosilanes and TiCl₄ begin to etch fluoride powders, which tests only an order. Over 17 cases, the energy of an atom's whole removal from one flat face in r²SCAN+rVV10 put 28 of 38 like pairs (74%) in the measured order, where the mark was 75% and chance gives 50%. Those cases rest on seven slabs, and no other ligand or sort of surface was tested.", "A search with twice the effort and another seed led DFT to a form of one of the changed surfaces over 0.1 eV lower in 11 of 46 repeated cases (by up to 1.33 eV). Those repeats were made without any deeper search. On halides, slabs with 1.5 to 2.1 times the atoms changed 12 cases' energies by 0.076 eV on average (2.1% of their mean size), and by at most 0.22. VASP, on the same structures and where it found the same total moments, changed 26 cases' energies by 0.035 eV on average (1.3% of their mean size), and by at most 0.18. A finer k-mesh changed 24 cases' energies by 0.007 eV on average (0.2% of their mean size), and by at most 0.08.", "With two or more ligands on the atom, one search alone can miss a far lower form. ", "Molecules and crystals passed our check of the changes between like cases, against measured or tabulated enthalpies, which include the vibrations that these energies lack. r²SCAN+rVV10's mean errors, with their shares of the enthalpies' mean size, were 0.17 eV (5%) for 19 sublimations of halides, 0.10 eV (9%) for 13 gaseous dimers and adducts, 0.31 eV (33%) for 9 gas reactions that each exchange two to four F for Cl (half of it from InF₃ alone) and 0.33 eV (35%) for 4 reactions that form gaseous acetylacetonates. In the first two groups its values mostly lie above the enthalpies. On r²SCAN+rVV10's structures the four shares were 4, 8, 50 and 52% in HSE06-D3(BJ); 11, 10, 39 and 46% in rev-vdW-DF2; 43, 42, 41 and 53% in RPBE; 4, 5, 35 and 24% in ωB97M-V.", "Energies are electronic ones, extrapolated to no smearing, with no zero-point, thermal or entropy terms and no spin–orbit coupling. They hold for this slab and coverage, and the slab's size wasn't varied for this case.", "These are differences between minima. No barrier was calculated, nor any decomposition of the ligands, and each gas is the one written molecule, though some would condense or form larger ones."], "doubts": ["Binding on this face changes with the number of layers. On the bare slab, split water is bound about 0.1 eV (6%) more weakly than with five or six."], "values": [{"quantity": "energy to take up the last ligand from its acid", "definition": "[the surface with 1 tfac on its Sn atom and 1 F fewer] + Htfac → [the surface with 2 tfac on its Sn atom and 2 F fewer] + HF", "eV": {"r²SCAN+rVV10": 0.46, "HSE06-D3(BJ)": 0.45, "rev-vdW-DF2": 0.35, "RPBE": 0.72}, "agreement": "The 3 methods with dispersion agree on the sign, and span 0.11 eV, or 24% of r²SCAN+rVV10's value. RPBE, without dispersion, has the same sign as r²SCAN+rVV10."}, {"quantity": "energy for the atom to leave with its ligands", "definition": "[the surface with 2 tfac on its Sn atom and 2 F fewer] → [the surface without its Sn atom and 4 F] + SnF₂(tfac)₂", "eV": {"r²SCAN+rVV10": 4.39, "HSE06-D3(BJ)": 4.26, "rev-vdW-DF2": 3.36, "RPBE": 0.54, "ωB97M-V": 4.56}, "agreement": "The 4 methods with dispersion agree on the sign, and span 1.20 eV, or 27% of r²SCAN+rVV10's value. RPBE, without dispersion, has the same sign as r²SCAN+rVV10."}, {"quantity": "energy for the atom to leave as its plain halide", "definition": "[the starting surface] → [the surface without its Sn atom and 4 F] + SnF₄", "eV": {"r²SCAN+rVV10": 5.96, "HSE06-D3(BJ)": 5.73, "rev-vdW-DF2": 4.69, "RPBE": 2.67, "ωB97M-V": 5.98}, "agreement": "The 4 methods with dispersion agree on the sign, and span 1.29 eV, or 22% of r²SCAN+rVV10's value. RPBE, without dispersion, has the same sign as r²SCAN+rVV10."}, {"quantity": "energy of the whole removal from this site", "definition": "[the starting surface] + 2 Htfac → [the surface without its Sn atom and 4 F] + SnF₂(tfac)₂ + 2 HF", "eV": {"r²SCAN+rVV10": 5.04, "HSE06-D3(BJ)": 4.95, "rev-vdW-DF2": 4.07, "RPBE": 2.67, "ωB97M-V": 5.02}, "agreement": "The 4 methods with dispersion agree on the sign, and span 0.97 eV, or 19% of r²SCAN+rVV10's value. RPBE, without dispersion, has the same sign as r²SCAN+rVV10."}], "notes": ["In the search for the surface with 2 tfac on its Sn atom and 2 F fewer, the learned potential met a form 0.75 eV below the given one, in which a ligand was no longer bonded to the reacting atom, and which DFT didn't calculate. That form was passed over, so the state may be metastable.", "With 2 tfac, 2 of the surface's own O have changed site. That state's energy includes this, on which the methods can differ much.", "With 2 tfac, the Sn atom has moved 2.1 Å from its site, and is already partly removed."], "states": {"about": "All of these are r²SCAN+rVV10's, unless a key names another method. An atom's number is its place in the cell, and a bonded neighbour is any atom within about 1.3 times the sum of the covalent radii. A slab's gap and edges are those of the whole thin slab at its k-points, surface states and underside included, so they aren't the material's own. Where a molecule has no bound empty level, its LUMO is a state of its box. The dipole is the whole cell's, and is positive where its positive end is on top. Numbers differ from state to state. Positions are those of the reacting atom, its ligands and their bonded neighbours, or of the atoms around a vacancy, with the vacuum along +z.", "each": [{"state": "the starting surface", "formula": "Sn₄₈O₈₄F₂₄", "bonded_neighbours_Å": {"Sn139": "F151 1.90, O109 2.09, O123 2.09, O131 2.09, O127 2.09, O121 2.09"}, "bonds_that_tie_it_to_the_surface_Å": {"Sn139": [2.09, 2.09, 2.09, 2.09, 2.09]}, "bader_charges_e": {"Sn139": 2.65}, "gap_eV": {"r²SCAN+rVV10": 2.17, "HSE06-D3(BJ)": 3.29}, "band_edges_from_the_vacuum_eV": {"r²SCAN+rVV10": {"highest_filled": -9.93, "lowest_empty": -7.76}, "HSE06-D3(BJ)": {"highest_filled": -10.93, "lowest_empty": -7.64}}, "dipole_e_Å": -0.01, "positions_Å": "O109 7.16 0.92 16.07; O121 9.24 0.74 18.04; O123 6.62 -1.09 18.04; O127 5.08 1.10 18.04; O131 7.70 2.94 18.04; Sn139 7.16 0.92 18.15; F151 7.16 0.92 20.05"}, {"state": "the surface with 1 tfac on its Sn atom and 1 F fewer", "formula": "Sn₄₈C₅H₄O₈₆F₂₆", "other_starts_relaxed_by_dft_lie_higher_by_eV": [0.07, 0.34, 0.35], "bonded_neighbours_Å": {"Sn139": "O156 2.03, O127 2.05, O109 2.07, O131 2.08, O121 2.08, O123 2.08"}, "bonds_that_tie_it_to_the_surface_Å": {"Sn139": [2.05, 2.07, 2.08, 2.08, 2.08]}, "ligands'_bonds_to_metal_atoms_Å": ["tfac: O156–Sn139 2.03, O165–Sn134 2.13"], "rise_from_its_starting_place_Å": -0.05, "bader_charges_e": {"Sn139": 2.64, "O156": -1.25, "O165": -1.21, "sum over the ligands": -0.57}, "gap_eV": {"r²SCAN+rVV10": 0.92, "HSE06-D3(BJ)": 1.55}, "dipole_e_Å": 0.81}, {"state": "the surface with 2 tfac on its Sn atom and 2 F fewer", "formula": "Sn₄₈C₁₀H₈O₈₈F₂₈", "other_starts_relaxed_by_dft_lie_higher_by_eV": [0.36, 1.48, 1.52, 1.75], "bonded_neighbours_Å": {"Sn139": "O155 2.03, O121 2.04, O164 2.08, O169 2.09, O131 2.10, O127 2.13"}, "bonds_that_tie_it_to_the_surface_Å": {"Sn139": [2.04, 2.1, 2.13]}, "ligands'_bonds_to_metal_atoms_Å": ["tfac: O155–Sn139 2.03, O164–Sn139 2.08", "tfac: O169–Sn139 2.09, O178–Sn144 2.06"], "rise_from_its_starting_place_Å": 1.61, "bader_charges_e": {"Sn139": 2.62, "O155": -1.19, "O164": -1.21, "O169": -1.24, "O178": -1.26, "sum over the ligands": -1.2}, "gap_eV": {"r²SCAN+rVV10": 1.7, "HSE06-D3(BJ)": 2.36}, "band_edges_from_the_vacuum_eV": {"r²SCAN+rVV10": {"highest_filled": -7.1, "lowest_empty": -5.4}, "HSE06-D3(BJ)": {"highest_filled": -7.6, "lowest_empty": -5.23}}, "dipole_e_Å": 1.69, "positions_Å": "O121 5.30 3.61 19.29; O127 5.10 1.13 18.36; O131 7.70 2.94 18.36; Sn139 6.45 1.99 19.76; Sn144 9.73 2.80 18.12; O155 7.63 0.48 20.42; C156 7.44 -0.07 21.58; C157 8.66 -0.84 22.12; F158 9.79 -0.46 21.52; F159 8.80 -0.59 23.44; F160 8.51 -2.15 21.98; C161 6.31 -0.09 22.36; C162 5.10 0.56 22.04; C163 3.86 0.22 22.78; O164 4.98 1.44 21.12; H165 6.35 -0.68 23.26; H166 4.06 -0.12 23.78; H167 3.38 -0.59 22.22; H168 3.18 1.08 22.78; O169 7.15 3.19 21.32; C170 7.89 3.07 22.36; C171 7.15 3.47 23.64; F172 7.82 3.14 24.75; F173 6.95 4.79 23.65; F174 5.95 2.87 23.71; C175 9.21 2.71 22.45; C176 10.08 2.50 21.35; C177 11.50 2.16 21.58; O178 9.60 2.63 20.18; H179 9.64 2.64 23.44; H180 11.73 2.11 22.64; H181 12.13 2.91 21.09; H182 11.71 1.19 21.12"}, {"state": "Htfac", "formula": "C₅H₅O₂F₃", "bonded_neighbours_Å": {"H1": "O11 1.02"}, "bader_charges_e": {"H1": 0.65, "O11": -1.19}}, {"state": "HF", "formula": "HF", "bonded_neighbours_Å": {"H1": "F2 0.92"}, "bader_charges_e": {"H1": 0.72, "F2": -0.72}}, {"state": "the surface without its Sn atom and 4 F", "formula": "Sn₄₇O₈₄F₂₀", "other_starts_relaxed_by_dft_lie_higher_by_eV": [0.21, 0.46], "bonded_neighbours_Å": {"O109": "Sn85 1.97, Sn90 1.98", "O121": "Sn135 1.94, Sn143 1.95", "O131": "Sn136 1.94, Sn143 1.95", "O123": "Sn139 1.95, Sn133 1.95", "O127": "Sn139 1.95, Sn134 1.95", "Sn139": "O123 1.95, O127 1.95, O110 2.01, O126 2.16, O129 2.16", "Sn143": "O131 1.95, O121 1.95, O111 2.01, O122 2.11, O132 2.11", "Sn133": "O123 1.95, O128 2.04, O117 2.05, O115 2.06, F144 2.09, F149 2.15"}, "gap_eV": {"r²SCAN+rVV10": 1.68, "HSE06-D3(BJ)": 2.74}, "dipole_e_Å": 1.01, "positions_Å": "O109 7.17 0.92 16.01; O121 9.44 0.78 18.42; O123 6.51 -1.29 18.44; O127 4.86 1.07 18.44; O131 7.81 3.11 18.42; Sn133 7.75 -2.73 18.02; Sn139 4.66 -0.83 18.03; Sn143 9.67 2.67 18.02"}, {"state": "SnF₂(tfac)₂", "formula": "SnC₁₀H₈O₄F₈", "other_starts_relaxed_by_dft_lie_higher_by_eV": [0.04], "bonded_neighbours_Å": {"Sn1": "F2 1.91, F3 1.91, O27 2.08, O13 2.08, O4 2.11, O18 2.11"}, "bader_charges_e": {"Sn1": 2.73, "F2": -0.72, "F3": -0.72, "O4": -1.21, "O13": -1.22, "O18": -1.21, "O27": -1.22}, "homo_lumo_gap_eV": {"r²SCAN+rVV10": 3.65, "HSE06-D3(BJ)": 4.5}, "positions_Å": "Sn1 10.01 11.37 9.70; F2 8.99 12.20 11.08; F3 10.20 12.86 8.53; O4 9.96 9.55 10.77; C5 9.36 8.50 10.38; C6 9.79 7.26 11.17; F7 11.11 7.05 10.99; F8 9.15 6.15 10.79; F9 9.58 7.44 12.48; C10 8.43 8.37 9.37; C11 7.96 9.43 8.58; C12 6.90 9.19 7.56; O13 8.37 10.64 8.66; H14 8.02 7.39 9.19; H15 6.46 8.20 7.64; H16 7.35 9.30 6.57; H17 6.13 9.96 7.64; O18 11.14 10.18 8.37; C19 12.29 9.70 8.63; C20 12.69 8.61 7.63; F21 11.82 7.60 7.70; F22 12.67 9.09 6.38; F23 13.91 8.12 7.86; C24 13.15 10.03 9.65; C25 12.88 11.02 10.62; C26 13.91 11.36 11.65; O27 11.80 11.69 10.71; H28 14.10 9.52 9.70; H29 14.07 12.44 11.65; H30 13.53 11.09 12.63; H31 14.86 10.84 11.47"}, {"state": "SnF₄", "formula": "SnF₄", "bonded_neighbours_Å": {"Sn1": "F5 1.88, F4 1.88, F2 1.88, F3 1.88"}, "bader_charges_e": {"Sn1": 2.72, "F5": -0.68}}]}, "run_times": ["r²SCAN+rVV10 relaxation in our DFT code, with the learned potential PET-MAD choosing the steps, 16 runs (151 to 182 atoms): 72 to 940 s each on 16 vCPUs (AMD EPYC, AMD EPYC 9755, Intel Xeon, Intel Xeon 6975P-C).", "r²SCAN+rVV10 single point in our DFT code, with a search for lower electronic states, 16 runs (151 to 182 atoms): 98 to 758 s each on 16 vCPUs (AMD EPYC, AMD EPYC 9755, Intel Xeon, Intel Xeon 6975P-C).", "search for low forms with the learned potential PET-MAD and D3(BJ), 7 runs (151 to 182 atoms): 2,344 to 8,446 s each on 16 vCPUs (AMD EPYC, Intel Xeon).", "search for low forms with the learned potential PET-MAD and D3(BJ) (156 atoms): 2,001 s on 32 vCPUs (Intel Xeon).", "rev-vdW-DF2 single point in our DFT code, with a search for lower electronic states, 5 runs (151 to 182 atoms): 67 to 215 s each on 16 vCPUs (AMD EPYC, AMD EPYC 9755, Intel Xeon).", "RPBE single point in our DFT code, with a search for lower electronic states, 5 runs (151 to 182 atoms): 55 to 151 s each on 16 vCPUs (AMD EPYC, AMD EPYC 9755, Intel Xeon).", "HSE06-D3(BJ) single point in our DFT code, with a search for lower electronic states (156 atoms): 15 s on one H200.", "ωB97M-V single point in our DFT code, with a search for lower electronic states (156 atoms): 35 s on one H200.", "HSE06-D3(BJ) single point in our DFT code, with a search for lower electronic states, 2 runs (169 to 182 atoms): 21 to 23 s each on one H100.", "ωB97M-V single point in our DFT code, with a search for lower electronic states (182 atoms): 52 s on one H100.", "search for a molecule's low forms with the learned potential OrbMol-v2, 4 runs (2 to 31 atoms): 13 to 285 s each on 8 vCPUs (AMD EPYC).", "r²SCAN+rVV10 relaxation of a molecule in our DFT code, with the learned potential OrbMol-v2 choosing the steps, 5 runs (2 to 31 atoms): 12 to 133 s each on 16 vCPUs (AMD EPYC, Intel Xeon).", "r²SCAN+rVV10 single point of a molecule in our DFT code, with a search for lower electronic states, 3 runs (15 to 31 atoms): 43 to 71 s each on 16 vCPUs (AMD EPYC).", "rev-vdW-DF2 single point of a molecule in our DFT code, with a search for lower electronic states, 2 runs (15 to 31 atoms): 20 to 71 s each on 16 vCPUs (AMD EPYC, Intel Xeon).", "RPBE single point of a molecule in our DFT code, with a search for lower electronic states, 2 runs (15 to 31 atoms): 10 to 20 s each on 16 vCPUs (AMD EPYC).", "HSE06-D3(BJ) single point of a molecule in our DFT code, with a search for lower electronic states, 2 runs (5 to 15 atoms): 10 to 19 s each on one H200.", "ωB97M-V single point of a molecule in our DFT code, with a search for lower electronic states, 2 runs (5 to 15 atoms): 13 to 22 s each on one H200.", "r²SCAN+rVV10 single point of a molecule in our DFT code, with a search for lower electronic states, 2 runs (2 to 5 atoms): 32 to 35 s each on 8 vCPUs (AMD EPYC).", "rev-vdW-DF2 single point of a molecule in our DFT code, with a search for lower electronic states, 2 runs (2 to 5 atoms): 18 to 20 s each on 8 vCPUs (AMD EPYC).", "RPBE single point of a molecule in our DFT code, with a search for lower electronic states, 2 runs (2 to 5 atoms): 9 to 10 s each on 8 vCPUs (AMD EPYC).", "HSE06-D3(BJ) single point of a molecule in our DFT code, with a search for lower electronic states (2 atoms): 19 s on 8 vCPUs (AMD EPYC).", "ωB97M-V single point of a molecule in our DFT code, with a search for lower electronic states (2 atoms): 66 s on 8 vCPUs (AMD EPYC).", "HSE06-D3(BJ) single point in our DFT code, with a search for lower electronic states, 2 runs (151 atoms): 732 to 964 s each on 16 vCPUs (AMD EPYC, Intel Xeon).", "ωB97M-V single point in our DFT code, with a search for lower electronic states, 2 runs (151 atoms): 1,204 to 1,850 s each on 16 vCPUs (AMD EPYC, Intel Xeon).", "HSE06-D3(BJ) single point of a molecule in our DFT code, with a search for lower electronic states (31 atoms): 14 s on one H100.", "ωB97M-V single point of a molecule in our DFT code, with a search for lower electronic states (31 atoms): 29 s on one H100."]}